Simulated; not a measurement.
{"molecule": "BMe2(OEt)", "what": "The cross section and rate for the ionisation of ethoxydimethylborane by electrons, with its polarisability, in the gas", "formula": "C4H11BO", "ligands": {"Me": "methyl", "OEt": "ethoxo"}, "about": "Each species is calculated as one molecule in vacuum, in its lowest form found. Molecules are chosen to fill series, and some have never been made.", "series": ["The ions of MMe2(OEt), in the gas", "The ions of B(OEt)X2, in the gas", "The ions of BMe2X, in the gas", "The ions of BMeₙ(OEt), in the gas", "The ions of BMe₃₋ₙ(OEt)ₙ, in the gas"], "method": {"structure": "The lowest form found of the neutral, a singlet, from starts that the learned potential OrbMol-v2 proposed. It was relaxed in ωB97X-D3(BJ), in PySCF.", "cross_section": "The binary-encounter-Bethe (BEB) model of Kim and Rudd (Phys. Rev. A 50, 3954), a formula with no fitted constant, on the binding and kinetic energies of Hartree–Fock orbitals from PySCF 2.15.1. Those are in def2-TZVP. The level with the largest share (97%) of the orbital that ωB97X-D3(BJ)'s ion lacks is moved to ωB97M-V's vertical ionisation energy, as is any that lies above that, and the others keep Hartree–Fock's energies, which are often too deep. The rates depend strongly on those levels, so they're rougher than the peak. It's the total over all the ions that a collision gives, but leaves out excitation followed by autoionisation. Orbitals of like energies are listed together.", "on_G₀W₀'s_levels": "The same sum, on ωB97X-D3(BJ)'s orbitals in that basis, with their binding energies from PySCF's G₀W₀ (density-fitted, by analytic continuation), and with no level moved. Each estimates a band of the photoelectron spectrum, without spin–orbit coupling, though beyond about 20 eV a real band often breaks up into satellites. Levels that DFT puts deeper than 40 eV only keep DFT's energies, and are marked so. A level's make-up is Löwdin's, in the free atoms' orbitals.", "dipole_and_polarisability": "ωB97M-V without its VV10 term, in PySCF, with all electrons in x2c-TZVPPall and diffuse functions. The polarisability is the electronic part alone, from the dipole in small static fields."}, "checks_against_measurements": ["On 13 measured peak cross sections of main-group molecules (etchants, CO2 and halides of Si, Ga, Ge and Sn), BEB on Hartree–Fock's levels is off by a mean of 1.54 Å² (20.6%), and it misses the limits that were set beforehand (20% in values, 50% in their differences, and 85% of those with the right sign). Its mean signed error is -9.8%, and its largest is 3.71 Å². Its differences between related molecules are 38% off, and 10 of the 11 that are clearly not zero have the right sign. On those 13, BEB on G₀W₀'s levels is off by 22.7%, and misses the limits too. On 7 more (alcohols, oxides of nitrogen and C2H2), which are too few to judge, the two are off by 12.5% and 20.6%, or 16.1% and 19.5% with a rough value for SiMe4.", "The rates, and the cross sections away from the peak, aren't checked.", "On 240 measured photoelectron bands up to 20 eV, of 50 small closed-shell molecules with no metal (matched in order), G₀W₀ is off by a mean of 0.24 eV (1.6%) and at most 1.0 eV, which passes the limit of 3% that was set beforehand. On 58 measured first bands of closed shells, many with heavy atoms, G₀W₀ is off by a mean of 0.15 eV (1.3%) and at most 0.5 eV, which passes the limit of 3% that was set beforehand. Radicals' aren't checked.", "On 16 measured polarisabilities (of hydrides, halides, three metallocenes and OsO4), ωB97M-V is off by a mean of 0.31 Å³ (3.6%), which passes the limit of 6% that was set beforehand, as do its trends. It had no case like this one, so this counts as unchecked."], "vertical_ionisation_energy_eV": {"ωB97M-V": 10.29, "PBE0-D3(BJ)": 10.03, "r²SCAN-D4": 9.78, "B2GP-PLYP-D3(BJ)": 10.25, "CCSD(T)": 10.47}, "Hartree–Fock_orbitals_[binding_eV,kinetic_eV,electrons]": [[11.6, 41.0, 2, "moved to the ionisation energy"], [12.3, 44.5, 2], [13.2, 42.8, 2], [13.8, 32.4, 2], [14.1, 29.9, 2], [14.2, 33.0, 2], [14.3, 25.8, 2], [15.0, 27.4, 4], [15.7, 27.6, 2], [16.4, 42.5, 2], [17.7, 30.2, 2], [19.3, 44.6, 2], [22.9, 39.6, 2], [25.0, 33.7, 2], [25.9, 33.7, 2], [27.7, 39.1, 2], [37.1, 69.9, 2], [206.8, 296.6, 2], [305.3, 435.9, 8], [559.3, 794.4, 2]], "BEB_cross_section_Å²": {"12 eV": 0.184, "15 eV": 1.0, "20 eV": 4.08, "30 eV": 8.89, "50 eV": 13.1, "70 eV": 14.2, "100 eV": 14.0, "200 eV": 11.3, "500 eV": 6.66, "1000 eV": 4.05}, "its_peak": {"eV": 78, "Å²": 14.3}, "BEB_rate_coefficient_for_Maxwellian_electrons_m³_per_s": {"kT = 2 eV": {"value": 1.7e-16, "with_the_methods'_highest_and_lowest_ionisation_energies": [1.6e-16, 2e-16]}, "kT = 3 eV": {"value": 1.7e-15, "with_the_methods'_highest_and_lowest_ionisation_energies": [1.7e-15, 1.9e-15]}, "kT = 5 eV": {"value": 1.4e-14, "with_the_methods'_highest_and_lowest_ionisation_energies": [1.4e-14, 1.5e-14]}, "kT = 10 eV": {"value": 8.6e-14, "with_the_methods'_highest_and_lowest_ionisation_energies": [8.5e-14, 8.8e-14]}}, "on_G₀W₀'s_levels": {"G₀W₀_levels_[binding_eV,kinetic_eV,electrons,make-up]": [[10.7, 45.3, 2, "49% C 2p, 26% O 2p"], [11.3, 47.8, 2, "51% O 2p, 26% H 1s"], [12.1, 44.1, 2, "46% C 2p, 28% O 2p"], [13.1, 33.7, 2, "54% C 2p, 32% H 1s"], [13.4, 32.0, 4, "55% C 2p, 34% H 1s"], [13.6, 26.2, 2, "58% C 2p, 39% H 1s"], [14.2, 29.4, 2, "57% C 2p, 35% H 1s"], [14.4, 26.0, 2, "54% C 2p, 31% H 1s"], [14.7, 28.0, 2, "60% C 2p, 22% H 1s"], [15.0, 40.4, 2, "45% C 2p, 32% O 2p"], [16.4, 29.0, 2, "54% C 2p, 23% H 1s"], [17.6, 43.7, 2, "39% O 2p, 35% C 2p"], [20.6, 41.1, 2, "34% C 2s, 31% H 1s"], [22.1, 34.5, 2, "48% C 2s, 33% H 1s"], [22.8, 34.5, 2, "49% C 2s, 33% H 1s"], [24.4, 40.5, 2, "51% C 2s, 24% H 1s"], [31.5, 70.0, 2, "62% O 2s"], [186.4, 296.1, 2, "99% B 1s", "DFT's"], [279.4, 435.5, 8, "99% C 1s", "DFT's"], [523.0, 793.8, 2, "100% O 1s", "DFT's"]], "BEB_cross_section_Å²": {"12 eV": 0.176, "15 eV": 1.43, "20 eV": 4.99, "30 eV": 10.3, "50 eV": 14.7, "70 eV": 15.8, "100 eV": 15.4, "200 eV": 12.3, "500 eV": 7.23, "1000 eV": 4.39}, "its_peak": {"eV": 76, "Å²": 15.8}, "BEB_rate_coefficient_for_Maxwellian_electrons_m³_per_s": {"kT = 2 eV": 2.1e-16, "kT = 3 eV": 2.2e-15, "kT = 5 eV": 1.7e-14, "kT = 10 eV": 1e-13}, "agreement": "Its first level, at 10.66 eV, is 4% above ωB97M-V's vertical ionisation energy. Its peak is 11% above that on Hartree–Fock's levels, and its rate at kT = 3 eV is 24% above theirs."}, "in_ωB97M-V": {"dipole_moment_D": 1.36, "mean_polarisability_Å³": 10.5}, "atoms_in_ωB97X-D3(BJ)_Å": "B 0.000 0.000 0.000; C 1.165 -1.045 -0.246; H 2.154 -0.596 -0.046; H 1.190 -1.370 -1.301; H 1.071 -1.944 0.380; C -1.162 -0.263 1.032; H -0.746 -0.423 2.042; H -1.896 0.555 1.082; H -1.693 -1.198 0.780; C 0.607 2.904 -2.218; C 0.948 1.543 -1.642; O -0.043 1.183 -0.682; H 0.578 3.665 -1.423; H -0.380 2.882 -2.706; H 1.359 3.206 -2.964; H 0.986 0.782 -2.441; H 1.941 1.563 -1.161", "run_times": ["ωB97X-D3(BJ) relaxations of a neutral species, with its vibrations, and its single points in four functionals and with spin–orbit coupling, and its ions at that structure, its Hartree–Fock orbitals and its dipole in small fields, in PySCF (17 atoms): 316 s on 8 vCPUs (AMD EPYC).", "ωB97X-D3(BJ) single points of a neutral and its cation, with the neutral's Hartree–Fock orbitals and G0W0 levels, in PySCF (17 atoms): 56 s on 4 vCPUs (AMD EPYC)."]}